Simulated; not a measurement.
{"formula": "Ba3Cu2Au4", "space_group": "C2/m", "property": "orbital make-up of the electronic states", "method": {"name": "r²SCAN, with Löwdin's projections of the states", "program": "our DFT code", "known_error": "In our tests on 61 crystals, our DFT code and VASP agreed within 0.05 eV on a centre and 1 point on a share nine times in ten, but another choice of orbitals often changes a share by 10 to 60% of itself, and typically moves a centre by 0.1 eV, or by 0.3 for an early metal's d and 0.7 for a metal's p."}, "notes": ["Our DFT code projects the states on free atoms' orbitals, made orthogonal by Löwdin's method, and our own script averages over energy, so counts and shares are approximate.", "A shell's centre is the mean energy of the middle 80% of its filled states, over all its element's atoms, and its marks are the means around their 10% and 90% points. Its count includes its share of the bonds, so a formally empty shell has one too.", "Energies are from the Fermi level, and states are counted down to −12 eV, or −17 for Ba 5p. A shell may have gaps between its marks, so its centre is a mean and needn't be a level. Weight in a distant band can pull a mark far out, and the centre too.", "Densities of states are of both spins, and are converged to about 5%, except beside narrow peaks and in dips. Those at the Fermi level are averaged over about 0.1 eV, so beside a steep edge they take in its tail.", "The empty d shell of Ba is projected on for the shares, and not for the counts.", "The d shell of Ba is wide enough to take in part of the neighbours' states, so its weight at the Fermi level can be too high.", "These states are calculated without spin–orbit coupling, which would split Au 5d and Ba 5p."], "caution": "Some of these results are doubtful; see the notes after them.", "structure": {"cell": {"a": 11.869, "b": 4.642, "c": 9.174, "beta": 104.74}, "sites": [["Ba", "2a", 0, 0, 0], ["Ba", "4i", 0.3355, 0, 0.3329], ["Cu", "4i", 0.3897, 0, 0.7164], ["Au", "4i", 0.0622, 0, 0.381], ["Au", "4i", 0.2849, 0, 0.9311]], "relaxed_in": "r²SCAN", "starting_structure": "a calculated one from the Alexandria database"}, "values": {"filled_shells": {"Ba 5p": {"electrons_per_atom": 6.0, "centre_eV": -14.02, "lower_mark_eV": -14.2, "upper_mark_eV": -13.8}, "Cu 3d": {"electrons_per_atom": 9.9, "centre_eV": -2.6, "lower_mark_eV": -3.8, "upper_mark_eV": -2.1}, "Au 5d": {"electrons_per_atom": 9.8, "centre_eV": -4.7, "lower_mark_eV": -5.5, "upper_mark_eV": -3.5}}, "states_at_the_fermi_level_per_eV_per_atom": 0.34, "mean_states_per_eV_per_atom_in_ranges_from_the_fermi_level": {"−1.5 to 0 eV": 0.27, "−0.3 to 0 eV": 0.26, "0 to 0.3 eV": 0.49, "0 to 1.5 eV": 0.71}, "shares_at_the_fermi_level_percent": {"Ba 5d": 43, "Au 5d": 5, "Cu 3d": 3, "the rest": 49}, "states_at_the_fermi_level_per_eV_per_atom_of_its_element": {"Ba 5d": 0.44, "Cu 3d": 0.053, "Au 5d": 0.038}}, "ground_state": {"method": "r²SCAN", "program": "our DFT code", "energy_above_hull_meV_per_atom": 28, "magnetic_order": "none"}, "notes_on_the_results": {"notes": ["Within 1.5 eV of the Fermi level the density of states, per eV and atom and averaged over about 0.1 eV, is highest (1.10) at the upper end of that range. Within 1.5 eV of the Fermi level it is lowest (0.21) at −1.00 eV.", "The rest of the states lies in shells that aren't named, such as most elements' outer s, or in no orbital, as between the atoms. At the Fermi level it is so large that the named shells are a poor description. Most metals' empty p shells aren't projected on, so their neighbours' counts and shares take in part of that weight."]}, "run_times": {"this_property": ["Our DFT code, r²SCAN single point with density of states, 2 runs (9 atoms, 256 k-points, 1,800-point k-mesh for the density of states): 52 to 64 s each on 16 vCPUs (AMD EPYC).", "Of these, the runs added for the analysis of the shells (methods run: r²SCAN) used 17 vCPU-minutes.", "Of these, the runs added for the analysis of the Fermi level (methods run: r²SCAN) used 14 vCPU-minutes.", "A calculation may also rest on runs that weren't added for it."]}}